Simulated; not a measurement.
{"material": "amorphous Zn₅₇In₁₈Ga₁₇Sn₈ oxide", "family": "amorphous oxide semiconductors", "design": {"base": "Zn", "second": "Sn", "second_percent": 8, "third": "Ga", "third_percent": 17, "fourth": "In", "fourth_percent": 18}, "nominal_atomic_percent": {"Ga": 7.54, "In": 7.98, "O": 55.65, "Sn": 3.55, "Zn": 25.28}, "method": "One cell of this glass, which learned potentials quenched from the melt and DFT then relaxed. One cell's values scatter about the glass's. Springs kept the hot anions from pairing. So fast a quench leaves more disorder than a real glass has, and the composition may really crystallise or unmix. VASP then calculated the cells in r²SCAN+rVV10 at one k-point, without spin. A cell counts as relaxed if no force is over 0.15 eV/Å. A learned potential proposes how the ions follow a strain or a field, and directions in which it slides are pinned. That can leave one cell's modulus a fifth too high. The moduli are Voigt's averages, an upper bound. Neighbours are counted within 1.32 times the cation's usual distance to its three nearest anions, and their means are over the cations. The mean bond length averages each kind of bond's median. The formation energy is from the elements' crystals and molecules, whose runs had their own cutoff and k-meshes, with no correction. The electrons' responses are plain r²SCAN's. ε∞ is from our DFT code, by perturbation theory on a 3×3×3 mesh, with the cells as VASP had relaxed them. The ions' part of κ is VASP's, with Born charges from a finite field at one k-point. The spectrum is VASP's, of independent electrons on a 3×3×3 mesh, with the empty bands raised by HSE06's shift. Tauc's line is fitted where α is 30,000 to 200,000 per cm, and no gap is given where it ends well below the cells' lowest transitions. The index is at 633 nm, from our DFT code's ε∞, with that spectrum's dispersion.", "check_against_measurements": {"summary": "Against measurements on dense films and bulk glasses of oxides and oxynitrides, this method's mean error, and its root-mean-square error in a change, were: density 1% low and 5% (45 cases); Young's modulus 18% low and 21% (29 cases); index 1% high and 3% (34 cases); dielectric constant κ 3% low and 37% (76 cases); Tauc gap 13% low and 23% (31 cases, and 1 with no value). Over amorphous materials of all sorts, they were 1% high and 2% for 50 bond lengths, and 1% high and 13% for 53 coordination numbers. No formation energy or thermal conductivity was compared. Those cases had ε∞ from VASP's finite field at one k-point, so the index and κ with our DFT code's ε∞ haven't been compared with measurements.", "properties": {"density": {"bar": "met", "least_change_taken_as_resolved": "12%"}, "Young's modulus": {"bar": "missed, with an error in a change of 21% (23% among films), against a bar of 11% and 64% for predicting no change", "least_change_taken_as_resolved": "26%"}, "refractive index": {"bar": "missed, with an error in a change of 4.1% among films, against a bar of 3.5% and 19% for predicting no change", "least_change_taken_as_resolved": "7%"}, "dielectric constant κ": {"bar": "missed, with an error in a change of 37% (45% among films), against a bar of 15% and 90% for predicting no change", "least_change_taken_as_resolved": "57%"}, "mean bond length": {"bar": "missed, with an error in a change of 2.7% among films, against a bar of 2% and 22% for predicting no change", "least_change_taken_as_resolved": "4%"}, "mean coordination number": {"bar": "missed, with an error in a change of 13% (15% among films), against a bar of 10% and 69% for predicting no change", "least_change_taken_as_resolved": "17%"}}}, "atoms_in_the_cell": {"Ga": 8, "In": 8, "O": 58, "Sn": 4, "Zn": 26}, "density_g_per_cm3": 6.04, "youngs_modulus_gpa": 102.451, "mean_coordination": 4.739, "mean_bond_length_angstrom": 2.029, "formation_energy_ev_per_atom": -1.698, "static_dielectric_constant": 14.372, "refractive_index": 2.123, "bulk_modulus_gpa": 98.663, "shear_modulus_gpa": 38.604, "electronic_dielectric_constant": 4.268, "hse06_gap_between_levels_at_gamma_ev": 2.358, "failures": [], "structure_from_the_learned_potential": {"cubic_cell_side_angstrom": 10.84, "positions_angstrom": {"Ga": [[6.994, 3.891, 4.877], [0.927, 1.932, 4.797], [0.119, 1.16, 10.819], [5.151, 9.236, 3.051], [10.435, 5.873, 8.352], [5.035, 5.29, 0.898], [4.493, 4.345, 6.679], [4.159, 2.836, 9.519]], "In": [[2.453, 9.801, 5.36], [1.764, 8.147, 8.018], [7.396, 10.228, 5.653], [0.402, 4.257, 2.629], [1.894, 9.809, 2.211], [5.095, 7.461, 6.113], [10.481, 0.072, 7.539], [7.336, 5.317, 8.418]], "O": [[3.176, 8.841, 3.625], [6.977, 9.556, 10.397], [4.501, 4.575, 10.074], [9.293, 9.208, 8.131], [10.468, 2.695, 3.791], [1.115, 9.942, 8.805], [1.844, 0.634, 0.701], [2.327, 2.499, 9.32], [10.773, 2.877, 0.659], [7.347, 2.327, 4.027], [7.666, 5.416, 4.081], [9.905, 10.563, 0.258], [6.277, 8.987, 7.021], [6.886, 8.67, 2.232], [1.21, 0.231, 3.987], [2.423, 2.965, 5.056], [3.109, 7.215, 9.357], [0.612, 6.848, 6.997], [3.363, 8.424, 6.686], [4.244, 10.191, 1.661], [0.93, 1.536, 6.64], [10.823, 4.351, 7.33], [4.633, 2.767, 7.739], [8.672, 8.546, 4.898], [7.253, 3.237, 9.362], [0.199, 8.741, 3.058], [8.16, 3.135, 1.355], [4.31, 9.92, 9.345], [6.895, 0.685, 1.263], [6.537, 7.157, 9.27], [1.638, 5.082, 10.326], [5.163, 3.487, 5.185], [10.322, 1.596, 9.102], [3.264, 5.506, 4.506], [1.493, 6.268, 2.218], [5.625, 5.719, 7.069], [0.246, 7.159, 9.711], [8.861, 6.336, 7.259], [1.775, 8.789, 0.444], [4.795, 1.776, 0.022], [6.358, 0.854, 6.794], [5.471, 7.643, 4.122], [3.934, 6.76, 1.222], [0.013, 5.434, 4.566], [9.192, 5.185, 9.664], [2.812, 4.783, 7.176], [9.728, 5.596, 1.997], [9.272, 0.319, 5.752], [4.277, 1.726, 3.33], [7.776, 3.859, 6.574], [6.797, 5.782, 0.854], [5.896, 10.531, 4.215], [0.476, 9.388, 6.01], [3.648, 0.399, 6.288], [5.152, 4.137, 2.297], [2.296, 3.351, 2.135], [9.011, 0.023, 2.921], [8.987, 8.146, 0.53]], "Sn": [[10.173, 9.986, 4.333], [8.235, 9.967, 1.24], [3.707, 3.706, 3.606], [2.04, 6.838, 0.339]], "Zn": [[8.888, 2.018, 2.873], [7.052, 7.59, 0.386], [6.657, 2.472, 0.328], [3.277, 6.856, 3.16], [10.707, 6.896, 3.233], [5.414, 10.597, 0.099], [2.541, 10.242, 10.107], [4.936, 10.449, 7.572], [1.814, 3.349, 0.226], [1.532, 5.359, 5.817], [9.131, 3.415, 10.459], [0.651, 2.869, 8.219], [7.85, 4.876, 2.19], [7.394, 7.368, 3.785], [10.314, 8.989, 9.966], [3.009, 5.282, 8.964], [6.167, 1.283, 2.92], [9.456, 4.886, 5.901], [4.842, 8.005, 9.4], [7.501, 8.797, 8.643], [9.738, 7.959, 6.565], [3.525, 1.373, 1.582], [5.046, 1.317, 5.228], [7.009, 2.371, 7.672], [2.84, 2.081, 6.916], [9.708, 6.387, 0.269]]}}, "structure_relaxed_by_dft": {"cubic_cell_side_angstrom": 10.798, "positions_angstrom": {"Ga": [[6.979, 3.836, 4.876], [0.887, 1.941, 4.801], [0.119, 1.187, 0.023], [5.123, 9.174, 3.026], [10.387, 5.858, 8.286], [5.038, 5.284, 0.888], [4.476, 4.327, 6.638], [4.158, 2.822, 9.478]], "In": [[2.441, 9.783, 5.339], [1.738, 8.141, 7.986], [7.366, 10.187, 5.629], [0.398, 4.233, 2.596], [1.896, 9.769, 2.203], [5.054, 7.419, 6.069], [10.4, 0.111, 7.533], [7.299, 5.284, 8.385]], "O": [[3.161, 8.796, 3.622], [6.943, 9.514, 10.337], [4.492, 4.57, 10.026], [9.256, 9.192, 8.101], [10.397, 2.703, 3.779], [1.089, 9.943, 8.775], [1.833, 0.644, 0.72], [2.321, 2.463, 9.264], [10.756, 2.912, 0.693], [7.33, 2.273, 4.028], [7.685, 5.37, 4.094], [9.857, 10.548, 0.272], [6.246, 8.925, 6.975], [6.86, 8.615, 2.214], [1.199, 0.246, 3.962], [2.399, 2.964, 5.039], [3.095, 7.206, 9.314], [0.623, 6.831, 6.936], [3.351, 8.409, 6.665], [4.203, 10.135, 1.642], [0.9, 1.548, 6.643], [10.77, 4.339, 7.263], [4.655, 2.754, 7.708], [8.636, 8.512, 4.87], [7.214, 3.213, 9.344], [0.2, 8.715, 3.034], [8.152, 3.1, 1.338], [4.281, 9.891, 9.313], [6.861, 0.673, 1.26], [6.508, 7.108, 9.234], [1.638, 5.072, 10.275], [5.145, 3.447, 5.155], [10.236, 1.653, 9.114], [3.297, 5.487, 4.534], [1.526, 6.229, 2.21], [5.602, 5.697, 7.037], [0.244, 7.135, 9.643], [8.801, 6.326, 7.213], [1.718, 8.765, 0.429], [4.772, 1.769, 0.037], [6.331, 0.824, 6.783], [5.443, 7.559, 4.077], [3.956, 6.78, 1.201], [0.029, 5.403, 4.519], [9.156, 5.151, 9.605], [2.781, 4.706, 7.157], [9.701, 5.593, 1.986], [9.227, 0.342, 5.729], [4.258, 1.706, 3.329], [7.743, 3.834, 6.58], [6.808, 5.74, 0.854], [5.85, 10.466, 4.21], [0.468, 9.372, 5.998], [3.607, 0.413, 6.291], [5.136, 4.129, 2.293], [2.304, 3.331, 2.127], [8.958, 0.006, 2.92], [8.971, 8.116, 0.537]], "Sn": [[10.134, 9.95, 4.319], [8.196, 9.918, 1.234], [3.697, 3.685, 3.6], [2.048, 6.823, 0.337]], "Zn": [[8.856, 1.987, 2.842], [7.035, 7.546, 0.373], [6.63, 2.465, 0.334], [3.308, 6.815, 3.16], [10.683, 6.879, 3.22], [5.388, 10.56, 0.092], [2.523, 10.238, 10.062], [4.906, 10.38, 7.54], [1.842, 3.348, 0.218], [1.528, 5.326, 5.786], [9.107, 3.361, 10.367], [0.636, 2.895, 8.204], [7.853, 4.828, 2.189], [7.381, 7.316, 3.761], [10.302, 8.967, 9.962], [3.006, 5.283, 8.909], [6.139, 1.259, 2.919], [9.396, 4.887, 5.825], [4.831, 7.983, 9.378], [7.468, 8.75, 8.591], [9.696, 7.937, 6.533], [3.504, 1.383, 1.585], [5.014, 1.301, 5.23], [6.964, 2.343, 7.661], [2.814, 2.099, 6.918], [9.68, 6.348, 0.245]]}}, "run_times": ["r²SCAN response to a field in our DFT code, 4 runs (97 to 104 atoms): 25 to 44 s each on one H100."]}